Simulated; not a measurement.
{"formula": "Rb4H2IBr", "space_group": "P2/m", "property": "electric field gradients and quadrupole couplings", "method": {"name": "r²SCAN+rVV10", "program": "dft", "known_error": "In our tests on 74 crystals, 83 quadrupole couplings of various elements lay typically 10% from the measured ones, and within 25% four times in five, though small ones can be far off."}, "notes": ["The gradients are for atoms at rest. Vzz is the tensor's principal value of largest size. A coupling is the size of eQVzz/h, for the isotope's tabulated quadrupole moment Q (Stone, IAEA, INDC(NDS)-0833, 2021). A site's number counts its element's sites in the structure's order.", "Spin–orbit coupling is left out, which can move the gradients at and beside I. In our tests it moved some heavy elements' by next to nothing, and Bi's in Bi₂Se₃ by over half.", "Our tests had no ²H.", "The remaining notes are on the crystal's structure and ground state.", "The gap in r²SCAN+rVV10 is typically 20 to 30% too narrow, by our tests."], "values": {"sites": {"Rb1": {"Vzz_1e21_V_per_m2": -0.85, "asymmetry": 0.6, "isotope": "87Rb", "quadrupole_coupling_size_MHz": 2.75, "highest_NQR_line_MHz": 1.46}, "Rb2": {"Vzz_1e21_V_per_m2": -0.61, "asymmetry": 0.36, "isotope": "87Rb", "quadrupole_coupling_size_MHz": 1.97, "highest_NQR_line_MHz": 1.01}, "H1": {"Vzz_1e21_V_per_m2": -0.023, "asymmetry": 0.34, "isotope": "2H", "quadrupole_coupling_size_MHz": 0.0016, "highest_NQR_line_MHz": 0.0013}, "H2": {"Vzz_1e21_V_per_m2": -0.024, "asymmetry": 0.41, "isotope": "2H", "quadrupole_coupling_size_MHz": 0.0017, "highest_NQR_line_MHz": 0.0014}, "I": {"Vzz_1e21_V_per_m2": 5.6, "asymmetry": 0.33, "isotope": "127I", "quadrupole_coupling_size_MHz": 93.2, "highest_NQR_line_MHz": 27.4}, "Br": {"Vzz_1e21_V_per_m2": 3.95, "asymmetry": 0.28, "Vzz_axis": "at 52° to its shortest bond (to Rb)", "isotope": "79Br", "quadrupole_coupling_size_MHz": 29.5, "highest_NQR_line_MHz": 14.9}}}, "structure": {"cell": {"a": 7.996, "b": 4.617, "c": 8.12, "beta": 109.19}, "sites": [["Rb", "2m", 0.2747, 0, 0.7949], ["Rb", "2n", 0.2473, 0.5, 0.2129], ["H", "1a", 0, 0, 0], ["H", "1e", 0.5, 0.5, 0], ["I", "1f", 0, 0.5, 0.5], ["Br", "1g", 0.5, 0, 0.5]], "relaxed_in": "r²SCAN+rVV10", "starting_structure": "a calculated one from the Alexandria database"}, "ground_state": {"method": "r²SCAN+rVV10", "program": "dft", "energy_above_hull_meV_per_atom": 40, "magnetic_order": "none"}, "notes_on_the_results": {"notes": ["By Löwdin's projections, Br's p orbital along the axis of Vzz holds 1.92 electrons, and the two across it 1.94 each on average. These counts move charge from anions to cations, so they compare only between sites with like neighbours, and to about 0.03 electron. In our tests an imbalance of under 0.2 electron followed the gradient poorly."]}, "run_times": {"this_property": ["r²SCAN+rVV10 single point with electric field gradients (8 atoms, 128 k-points): 12 s on 4 vCPUs (AMD EPYC).", "r²SCAN+rVV10 single point (8 atoms, 128 k-points): 13 s on 4 vCPUs (AMD EPYC).", "Together these used 1.7 vCPU-minutes."]}}